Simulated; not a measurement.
{"formula": "TaCoNiIr", "space_group": "Pmmm", "property": "magnetic ground state among collinear orders", "method": {"name": "r²SCAN", "program": "dft", "known_error": "On metals of V to Ni other than oxides and halides in our tests, it told rightly whether a magnet has a net moment or is an antiferromagnet in 82 of 96, made strong magnets' net moments 14% too large on average, and gave moments to 13 of 22 that have no magnetic order. Its competing phases and elements may have used any of our builds. Put on one zero, their energies agreed within 0.13 meV per atom in nine of ten, but about one magnetic run in fifty ended in another state."}, "notes": ["The moments are spins alone, and a site's is that within a sphere whose radius is about 0.4 of its atom's shortest bond.", "The values with spin–orbit coupling rest on a further run, with no atom moved and the spins started along c. All the others leave it out.", "Moments that are too large can reverse the polarisation's sign, as they do in iron.", "r²SCAN puts the magnetic metals Cr, Fe and Co too low in energy beside many of their compounds, so one that has been made can seem unstable, most of all where that element is among its competing phases.", "In our tests r²SCAN made most magnetic metals' net moments too large, a few by over half. A weak moment can be several times too large, and even a large one may not be real."], "caution": "Some of these results are doubtful; see the notes after them.", "values": {"magnetic_order": "ferromagnetic", "kind_of_order_is_decided_in_this_method": true, "net_moment_μB_per_formula_unit": 0.87, "magnetisation_T": 0.2, "site_moments_μB": {"Ta": -0.17, "Co": 1.03, "Ni": 0.16, "Ir": 0.09}, "spin_polarisation_at_fermi_level_percent": -55, "with_spin_orbit": {"sizes_of_spin_moments_μB": {"Ta": 0.17, "Co": 1.03, "Ni": 0.15}, "net_spin_moment_μB_per_formula_unit": 0.88}, "without_it_on_the_same_k_points": {"sizes_of_spin_moments_μB": {"Ta": 0.17, "Co": 1.03, "Ni": 0.16}, "net_spin_moment_μB_per_formula_unit": 0.87}, "list_of_orders": [{"order": "parallel spins", "energy_meV_per_magnetic_atom": 0}, {"order": "spins opposed in none of the Co–Co pairs at 3.70 Å, none at 3.74 Å and all at 3.77 Å (1.3 μB on Co)", "energy_meV_per_magnetic_atom": 10.9}, {"order": "spins opposed in half of the Co–Co pairs at 3.70 Å, none at 3.74 Å and all at 3.77 Å (1.3 μB on Co)", "energy_meV_per_magnetic_atom": 24}, {"order": "spins opposed in all of the Co–Co pairs at 3.70 Å, none at 3.74 Å and all at 3.77 Å (1.3 μB on Co)", "energy_meV_per_magnetic_atom": 29}]}, "structure": {"cell": {"a": 3.694, "b": 3.736, "c": 3.777}, "sites": [["Ta", "1a", 0, 0, 0], ["Co", "1f", 0.5, 0.5, 0], ["Ni", "1g", 0, 0.5, 0.5], ["Ir", "1d", 0.5, 0, 0.5]], "relaxed_in": "r²SCAN", "starting_structure": "a calculated one from the Alexandria database"}, "ground_state": {"method": "r²SCAN", "program": "dft", "energy_above_hull_meV_per_atom": 4}, "notes_on_the_results": {"notes": ["By their coarse meshes of k-points, the list's energies can be several meV off.", "The polarisation is averaged over about 0.1 eV, and is negative since it favours the minority spin.", "This is the lowest state found from ten collinear starts. The list's distances and energies, per Co, are from rougher runs with fewer k-points, on the structure relaxed from parallel spins. With the two compared states relaxed and with the full k-points, the best other state lies 5.9 meV per Co higher. The list leaves out further states, from +30 up."]}}